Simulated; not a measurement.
{"formula": "ScMg3Pt3", "space_group": "Cmmm", "property": "Bader charges", "method": {"name": "r²SCAN, with Bader's analysis of the density", "program": "our DFT code", "known_error": "In our tests on over 100 crystals, our DFT code's and VASP's mean charges of an element differed by 0.01 e in the median, and by about 0.3 e at most, in perchlorates, where our DFT code's match a calculation with all the electrons."}, "notes": ["Sites are numbered by element in the order of the structure's list, and are given only where an element's atoms differ by 0.05 e or more.", "A Bader charge is not an oxidation state: in a salt it's usually smaller, and in an alloy it also counts how the atoms share the space.", "Our own script averages the atoms' charges, and gives any maximum of the density on a bond between two like atoms of a non-metal or metalloid to those atoms.", "Electrons between the atoms, as in an electride, count as an atom's unless the density has a maximum there.", "The values leave out spin–orbit coupling."], "structure": {"cell": {"a": 9.239, "b": 9.284, "c": 5.936}, "sites": [["Sc", "4g", 0.2419, 0, 0], ["Mg", "4h", 0.2572, 0, 0.5], ["Mg", "4i", 0, 0.2472, 0], ["Mg", "4j", 0, 0.2527, 0.5], ["Pt", "4k", 0, 0, 0.2571], ["Pt", "8m", 0.25, 0.25, 0.254]], "relaxed_in": "r²SCAN", "starting_structure": "a calculated one from the Alexandria database"}, "values": {"mean_charges_e": {"Sc": 1.6, "Mg": 1.55, "Pt": -2.08}, "charges_of_unlike_sites_e": {"Pt1": -1.62, "Pt2": -2.31}, "mean_basin_volumes_Å3": {"Sc": 11.6, "Mg": 6.7, "Pt": 31.9}}, "ground_state": {"method": "r²SCAN", "program": "our DFT code", "energy_above_hull_meV_per_atom": 93, "magnetic_order": "none"}, "run_times": {"this_property": ["Our DFT code, r²SCAN single point with Bader charges (14 atoms, 360 k-points): 20 s on 16 vCPUs (Intel Xeon)."]}}